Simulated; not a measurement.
{"formula": "LiWCl6", "space_group": "P1", "property": "one free layer's structure and bands, and the energy to peel it off the crystal", "method": {"name": "r²SCAN+U+rVV10 (U = 3 eV on W), with HSE06 for the gap that is marked so", "program": "dft", "known_error": "Layers with moments or a Hubbard U are all but untested against measurement, and in our tests of r²SCAN+rVV10 on others its exfoliation energies lay within the wide scatter of measurements for three crystals and 35% under the one measurement for a fourth, the gaps of 11 monolayers were on average a fifth narrower than tunnelling spectra give on a substrate (which itself narrows them), and the ionisation energies of three dichalcogenides were within 0.15 eV of the usual values on a substrate, so that with the narrow gaps their affinities came out 0.4 to 0.6 eV too large, while wide-gap BN's ionisation energy was 1.5 eV too small. Those tests were all without HSE06."}, "notes": ["Here k is in the reciprocal vectors of the layer's cell.", "The layer's gap and levels depend on the Hubbard U, and on the program: in our tests on three such layers, two programs' gaps differed by 0.03 to 0.5 eV.", "The layer's other figures leave out spin–orbit coupling.", "The free layer keeps the order of spins that it has within the crystal, and no other was tried.", "The shortest contact between the crystal's layers is Cl–Cl.", "The layer was relaxed with about 14 Å of vacuum between its images, keeping its symmetry, and wasn't tested for distortions or unstable vibrations. Its cell is converged to about 0.3% by its stress, with any steps made between relaxations in fixed cells.", "The space group and the ground state are the bulk crystal's, as are the sizes of the errors in the later notes, though their warnings about the method hold for the layer too.", "The remaining notes are on the crystal's structure and ground state.", "The magnetic orders were compared without spin–orbit coupling, which is strong on W, and can change which is lowest.", "r²SCAN+U+rVV10 can choose the wrong magnetic order, or give one to a crystal that really has none.", "A U can give moments to a compound with one d electron that really has none, as it does the metal SrVO₃, and VO₂, whose ions really pair.", "With a U, an order of the d orbitals can distort a crystal far more than it really does."], "caution": "Some of these results are doubtful; see the notes after them.", "values": {"exfoliation_energy_meV_per_Å2": 12.4, "exfoliation_energy_meV_per_atom": 51, "layer_band_gap_eV": 1.38, "layer_gap_is_direct": null, "layer_least_direct_gap_within_one_spin_eV": 1.38, "layer_least_direct_gap_at": "Γ", "layer_band_gap_hse06_eV": 1.37, "layer_band_gap_with_spin_orbit_eV": 1.29, "layer_ionisation_energy_eV": 7.12, "layer_electron_affinity_eV": 5.75, "layer_magnetic_order": "ferrimagnetic", "layer_net_moment_μB_per_formula_unit": 0.5, "layer_thickness_between_outermost_nuclei_Å": 2.88, "layer_strain_when_freed_percent": {"least": 0.3, "greatest": 0.5}, "layer_spacing_in_the_crystal_Å": 5.7, "shortest_contact_between_layers_Å": 3.54}, "structure": {"free_layer": {"layer_group_in_its_standard_setting": "c211", "cell": {"a": 12.361, "b": 12.361, "gamma": 119.89}, "columns": ["element", "x", "y", "height_Å", "moment_within_its_sphere_μB"], "atoms": [["Li", 0.3327, 0.1646, -0.023, 0.0], ["Li", 0.835, 0.165, 0.001, 0.0], ["Li", 0.0002, 0.9998, 0.002, 0.0], ["Li", 0.8352, 0.6671, 0.025, 0.0], ["W", 0.1731, 0.3463, 0.0, -0.6], ["W", 0.6536, 0.827, 0.0, 0.6], ["W", 0.1733, 0.8264, 0.001, 0.61], ["W", 0.6659, 0.3338, 0.001, 0.64], ["Cl", 0.5175, 0.6822, -1.438, 0.0], ["Cl", 0.1634, 0.482, -1.436, 0.01], ["Cl", 0.3186, 0.8357, -1.433, -0.01], ["Cl", 0.5083, 0.1836, -1.384, 0.01], ["Cl", 0.6712, 0.4901, -1.35, -0.01], ["Cl", 0.8179, 0.3278, -1.34, 0.0], ["Cl", 0.0129, 0.1774, -1.331, 0.0], ["Cl", 0.1643, 0.9865, -1.331, 0.0], ["Cl", 0.6636, 0.989, -1.33, 0.02], ["Cl", 0.326, 0.3375, -1.325, -0.02], ["Cl", 0.0116, 0.674, -1.324, 0.02], ["Cl", 0.8223, 0.8347, -1.322, 0.0], ["Cl", 0.1652, 0.1777, 1.324, 0.0], ["Cl", 0.6622, 0.6738, 1.325, 0.02], ["Cl", 0.011, 0.3366, 1.328, -0.02], ["Cl", 0.3256, 0.9881, 1.329, 0.02], ["Cl", 0.0132, 0.8355, 1.332, 0.0], ["Cl", 0.8226, 0.9871, 1.333, 0.0], ["Cl", 0.6721, 0.1818, 1.341, 0.0], ["Cl", 0.5096, 0.3285, 1.353, 0.0], ["Cl", 0.816, 0.4913, 1.387, 0.01], ["Cl", 0.518, 0.8366, 1.435, -0.01], ["Cl", 0.1641, 0.6812, 1.438, -0.01], ["Cl", 0.3178, 0.4825, 1.438, 0.0]], "relaxed_in": "r²SCAN+U+rVV10 (U = 3 eV on W)"}, "bulk_crystal": {"cell": {"a": 9.11, "b": 9.119, "c": 9.122, "alpha": 84.92, "beta": 85.06, "gamma": 85.02}, "sites": [["Li", "1a", 0, 0, 0], ["Li", "1a", 0.001, 0.4988, 0.5034], ["Li", "1a", 0.5013, 0.4984, 0.9988], ["Li", "1a", 0.8373, 0.3335, 0.8373], ["W", "1a", 0.1697, 0.6642, 0.17], ["W", "1a", 0.1837, 0.1577, 0.6628], ["W", "1a", 0.662, 0.1584, 0.1841], ["W", "1a", 0.6627, 0.6799, 0.6627], ["Cl", "1a", 0.089, 0.4317, 0.246], ["Cl", "1a", 0.0922, 0.2417, 0.9022], ["Cl", "1a", 0.098, 0.9259, 0.7473], ["Cl", "1a", 0.0997, 0.7358, 0.4097], ["Cl", "1a", 0.2355, 0.0856, 0.4328], ["Cl", "1a", 0.2413, 0.9018, 0.0972], ["Cl", "1a", 0.2464, 0.5805, 0.9364], ["Cl", "1a", 0.251, 0.3985, 0.5888], ["Cl", "1a", 0.4048, 0.0955, 0.7546], ["Cl", "1a", 0.4064, 0.5923, 0.2429], ["Cl", "1a", 0.4299, 0.2429, 0.0992], ["Cl", "1a", 0.432, 0.7319, 0.5916], ["Cl", "1a", 0.5893, 0.9283, 0.2362], ["Cl", "1a", 0.5901, 0.7468, 0.9036], ["Cl", "1a", 0.5947, 0.4316, 0.7456], ["Cl", "1a", 0.6004, 0.2492, 0.4053], ["Cl", "1a", 0.7444, 0.0908, 0.9361], ["Cl", "1a", 0.7459, 0.5945, 0.4309], ["Cl", "1a", 0.7466, 0.3979, 0.093], ["Cl", "1a", 0.7544, 0.9009, 0.5999], ["Cl", "1a", 0.9023, 0.5882, 0.747], ["Cl", "1a", 0.9034, 0.0842, 0.2504], ["Cl", "1a", 0.9356, 0.2412, 0.5948], ["Cl", "1a", 0.9372, 0.7431, 0.0887]], "relaxed_in": "r²SCAN+U+rVV10 (U = 3 eV on W)", "starting_structure": "a measured one from the Crystallography Open Database"}}, "ground_state": {"method": "r²SCAN+U+rVV10", "program": "dft", "energy_above_hull_meV_per_atom": 0, "magnetic_order": "ferrimagnetic", "kind_of_order_is_decided_in_this_method": false}, "notes_on_the_results": {"notes": ["The layer's gap comes out indirect, with its valence top at k = (0, 0.5) and its conduction bottom at Γ, but by under 0.1 eV, too little for the method to settle.", "In HSE06, by the DFT code, at the same positions and without spin–orbit coupling, the layer's gap is 1.37 eV. The crystal's gap in HSE06 is 1.22 eV.", "In the DFT code's r²SCAN+U+rVV10, the layer's gap is 1.29 eV with spin–orbit coupling and 1.38 eV without. The run with the coupling was started with the spins along the layer's normal.", "Its electrons with a Hubbard U keep the orbitals that they fill in the crystal.", "The remaining notes are on the crystal's structure and ground state.", "The crystal's structure is within 0.1 Å of space group R3.", "The crystal's relaxation began in space group R3 with 32 atoms in the primitive cell, and didn't keep that symmetry.", "Learned potentials relaxed some other structures of this formula and put them higher, and DFT didn't calculate them, so one may still be lower.", "The gap in r²SCAN+U+rVV10 may be too narrow, but a U on Mo or W can also open a gap in a crystal that is really a metal."]}, "run_times": {"this_property": ["r²SCAN+U+rVV10 single point, 8 runs (32 atoms, spin-polarised): from 31 s (4 k-points, cell with vacuum) to 43 s (20 k-points) on 16 vCPUs (AMD EPYC), summing to 5.2 min.", "r²SCAN+U+rVV10 relaxation in a fixed cell, 5 runs (32 atoms, 4 k-points, spin-polarised, cell with vacuum): from 63 s to 74 s (both of those: 5 steps) on 16 vCPUs (AMD EPYC), summing to 5.8 min.", "r²SCAN+U+rVV10 single point with band energies, 5 runs (32 atoms, 4 k-points, spin-polarised, cell with vacuum): from 72 s (bands at 13 k-points) to 3.5 min (bands at 32 k-points) on 16 vCPUs (AMD EPYC), summing to 13 min.", "HSE06 single point with band energies, 4 runs (32 atoms, bands at 2 k-points, spin-polarised): from 92 s (12 k-points) to 4.3 min (4 k-points, cell with vacuum) on 32 vCPUs (AMD EPYC), summing to 12 min.", "PBEsol+U single point, 2 runs (32 atoms, 4 k-points, spin-polarised, cell with vacuum): 21 to 28 s each on 16 vCPUs (AMD EPYC).", "PBEsol+U search for the lowest filling of the orbitals (32 atoms, 4 k-points, spin-polarised, cell with vacuum, light settings): 2.9 min on 16 vCPUs (AMD EPYC).", "PBEsol+U search for the lowest filling of the orbitals (32 atoms, 4 k-points, spin-polarised, light settings): 4.4 min on 4 vCPUs (AMD EPYC).", "PBEsol+U single point, 2 runs (32 atoms, 4 k-points, spin-polarised): 24 to 42 s each on 4 vCPUs (AMD EPYC).", "r²SCAN+U+rVV10+SOC single point with band energies (32 atoms, 4 k-points, bands at 13 k-points, cell with vacuum): 2.3 min on 16 vCPUs (AMD EPYC).", "Together these used 15 vCPU-hours."]}}